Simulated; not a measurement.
{"formula": "TlTa(PO4)2", "space_group": "P-3m1", "property": "orbital make-up of the electronic states", "method": {"name": "r²SCAN, with Löwdin's projections of the states", "program": "our DFT code", "known_error": "In our tests on 61 crystals, our DFT code and VASP agreed within 0.05 eV on a centre and 1 point on a share nine times in ten, but another choice of orbitals often changes a share by 10 to 60% of itself, and typically moves a centre by 0.1 eV, or by 0.3 for an early metal's d and 0.7 for a metal's p."}, "notes": ["Our DFT code projects the states on free atoms' orbitals, made orthogonal by Löwdin's method, and our own script averages over energy, so counts and shares are approximate.", "A shell's centre is the mean energy of the middle 80% of its filled states, over all its element's atoms, and its marks are the means around their 10% and 90% points. Its count includes its share of the bonds, so a formally empty shell has one too.", "What a shell has below the lowest energy that is counted, as in the 2s bands of N, O and F, is left out, so its count can be short.", "Energies are from the valence-band top, and states are counted down to −12 eV, or −17 for Tl 6s. A shell may have gaps between its marks, so its centre is a mean and needn't be a level. Weight in a distant band can pull a mark far out, and the centre too.", "The shares of the highest filled and the lowest empty state are means over any states that are degenerate with them. Those within 0.3 eV can differ, since a flatter band nearby can outweigh that state.", "The rest of the states lies in shells that aren't named, such as most elements' outer s, or in no orbital, as between the atoms. Most metals' empty p shells aren't projected on, so their neighbours' counts and shares take in part of that weight.", "These states are calculated without spin–orbit coupling, which would split Ta 5d and Tl 6p.", "The remaining notes are on the crystal's structure and ground state.", "In a wide-gap oxide of Ti, V, Nb, Ta, Mo or W, the gap in r²SCAN is typically 0 to 15% below the measured edge of absorption, by our tests."], "caution": "The crystal's structure or ground state is in some doubt; see the notes after the results.", "values": {"filled_shells": {"Tl 6s": {"electrons_per_atom": 2.0, "centre_eV": -1.92, "lower_mark_eV": -3.8, "upper_mark_eV": -0.1}, "Tl 6p": {"electrons_per_atom": 0.3, "centre_eV": -2.46, "lower_mark_eV": -4.7, "upper_mark_eV": -0.5}, "Ta 5d": {"electrons_per_atom": 2.4, "centre_eV": -5.15, "lower_mark_eV": -8.9, "upper_mark_eV": -2.2}, "P 3p": {"electrons_per_atom": 1.0, "centre_eV": -5.24, "lower_mark_eV": -7.8, "upper_mark_eV": -1.7}, "O 2p": {"electrons_per_atom": 5.0, "centre_eV": -3.03, "lower_mark_eV": -7.1, "upper_mark_eV": -0.4}}, "shares_within_0.3_eV_of_the_valence_band_top_percent": {"O 2p": 85, "Tl 6s": 11, "P 3p": 1, "the rest": 2}, "shares_within_0.3_eV_of_the_conduction_band_bottom_percent": {"Ta 5d": 71, "O 2p": 14, "P 3p": 7, "Tl 6p": 1, "the rest": 7}, "shares_of_the_highest_filled_state_percent": {"O 2p": 74, "Tl 6s": 22, "P 3p": 1, "the rest": 2}, "shares_of_the_lowest_empty_state_percent": {"Ta 5d": 72, "O 2p": 12, "P 3p": 9, "the rest": 7}}, "structure": {"cell": {"a": 5.208, "c": 8.229}, "sites": [["Tl", "1a", 0, 0, 0], ["Ta", "1b", 0, 0, 0.5], ["P", "2d", "1/3", "2/3", 0.2859], ["O", "2d", "1/3", "2/3", 0.1063], ["O", "6i", 0.1751, 0.8249, 0.3602]], "relaxed_in": "r²SCAN", "starting_structure": "a calculated one from the Materials Project"}, "ground_state": {"method": "r²SCAN", "program": "our DFT code", "energy_above_hull_meV_per_atom": 8, "magnetic_order": "none"}, "notes_on_the_results": {"notes": ["The remaining notes are on the crystal's structure and ground state.", "The crystal lies 8 meV per atom above another structure of this formula, one from OQMD in space group C2/m."]}, "run_times": {"this_property": ["Our DFT code, r²SCAN single point with density of states (12 atoms, 108 k-points, 1,008-point k-mesh for the density of states): 8 s on 16 vCPUs (Intel Xeon)."]}}